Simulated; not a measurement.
{"formula": "TlMnZrS3", "space_group": "Cmcm", "property": "electric field gradients and quadrupole couplings", "method": {"name": "r²SCAN", "program": "dft", "known_error": "In our tests on 74 crystals, none a known magnet or with a U, 83 quadrupole couplings lay typically 10% from the measured ones, but small ones can be far off, and in four salts with nearly degenerate d orbitals Fe's Mössbauer splittings were mostly 1.6 to 3 times too large."}, "notes": ["The gradients are for atoms at rest. Vzz is the tensor's principal value of largest size. A coupling is the size of eQVzz/h, for the isotope's tabulated quadrupole moment Q (Stone, IAEA, INDC(NDS)-0833, 2021). A site's number counts its element's sites in the structure's order.", "Spin–orbit coupling is left out, which can move the gradients at and beside Tl. In our tests it moved some heavy elements' by next to nothing, and Bi's in Bi₂Se₃ by over half.", "We haven't compared a gradient at Tl with measurement, so the known error doesn't cover it.", "The gradients are those of the magnetic state, whose order, uneven filling of the orbitals or slight distortion can give a site a gradient or an asymmetry that the structure's symmetry forbids. Where it makes a site's atoms differ, the largest is given. An NQR line leaves out the hyperfine field of that order, which would split it.", "The remaining notes are on the crystal's structure and ground state.", "Without a U, r²SCAN can turn an insulating sulfide or selenide with moments into a metal, as r²SCAN did GaV₄S₈ in our tests, though most such metals had no gap in HSE06 either.", "r²SCAN can give a metal moments that are too large, or that the real one lacks, and can choose the wrong order."], "caution": "Some of these results are doubtful; see the notes after them.", "structure": {"cell": {"a": 3.79, "b": 14.214, "c": 10.001}, "sites": [["Tl", "4c", 0, 0.2617, 0.25], ["Mn", "4c", 0, 0.5474, 0.25], ["Zr", "4a", 0, 0, 0], ["S", "4c", 0, 0.9447, 0.25], ["S", "8f", 0, 0.3761, 0.5437]], "relaxed_in": "r²SCAN", "starting_structure": "a calculated one from the Alexandria database"}, "values": {"sites": {"Tl": {"Vzz_1e21_V_per_m2": -4.93, "asymmetry": 0.17}, "Mn": {"Vzz_1e21_V_per_m2": -4.81, "asymmetry": 0.09, "Vzz_axis": "along c", "isotope": "55Mn", "quadrupole_coupling_size_MHz": 38.4, "highest_NQR_line_MHz": 11.5}, "Zr": {"Vzz_1e21_V_per_m2": 1.85, "asymmetry": 0.69, "isotope": "91Zr", "quadrupole_coupling_size_MHz": 7.85, "highest_NQR_line_MHz": 2.19}, "S1": {"Vzz_1e21_V_per_m2": 0.96, "asymmetry": 0.98, "isotope": "33S", "quadrupole_coupling_size_MHz": 1.62, "highest_NQR_line_MHz": 0.929}, "S2": {"Vzz_1e21_V_per_m2": 1.29, "asymmetry": 0.03, "isotope": "33S", "quadrupole_coupling_size_MHz": 2.17, "highest_NQR_line_MHz": 1.09}}}, "ground_state": {"method": "r²SCAN", "program": "dft", "energy_above_hull_meV_per_atom": 47, "magnetic_order": "antiferromagnetic", "kind_of_order_is_decided_in_this_method": false}, "notes_on_the_results": {"notes": ["By Löwdin's projections, Mn's d orbitals hold 5.55 electrons, and dxy + dx²−y² − (dxz + dyz)/2 − dz² is −0.12, with z along the axis of Vzz. These counts move charge from anions to cations, so they compare only between sites with like neighbours, and to about 0.03 electron. A positive imbalance makes Vzz more positive, but uneven p orbitals, which aren't counted, often outweigh it.", "At Tl, Zr, S1 and S2, a coarser mesh of k-points may change the gradient by up to a quarter, or by 0.04 × 10²¹ V/m² where it is small.", "Where the asymmetry is near 1, Vzz's sign and axis say little.", "The remaining notes are on the crystal's structure and ground state.", "The magnetic order is undecided, since the lowest states are too close to rank with confidence."]}, "run_times": {"this_property": ["r²SCAN single point with electric field gradients, 2 runs (24 atoms, spin-polarised): 2.3 min (168 k-points) and 3.0 min (360 k-points) on 16 vCPUs (Intel Xeon).", "r²SCAN single point (24 atoms, 216 k-points, spin-polarised): 69 s on 16 vCPUs (AMD EPYC).", "Together these used 1.7 vCPU-hours."]}}